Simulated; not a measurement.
{"formula": "Sr2Pd6GaSn", "space_group": "C2/m", "property": "electric field gradients and quadrupole couplings", "method": {"name": "r²SCAN", "program": "our DFT code", "known_error": "In our tests on 74 crystals, 83 quadrupole couplings of various elements lay typically 10% from the measured ones, and within 25% four times in five, though small ones can be far off."}, "notes": ["The gradients are for atoms at rest. Vzz is the tensor's principal value of largest size. A coupling is the size of eQVzz/h, for the isotope's tabulated quadrupole moment Q (Stone, IAEA, INDC(NDS)-0833, 2021). A site's number counts its element's sites in the structure's order.", "Spin–orbit coupling is left out, which can move the gradients at and beside Sn. In our tests it moved some heavy elements' by next to nothing, and Bi's in Bi₂Se₃ by over half."], "caution": "Some of these results are doubtful; see the notes after them.", "values": {"sites": {"Sr": {"Vzz_1e21_V_per_m2": 0.71, "asymmetry": 0.86, "isotope": "87Sr", "quadrupole_coupling_size_MHz": 5.23, "highest_NQR_line_MHz": 0.816}, "Pd1": {"Vzz_1e21_V_per_m2": -7.93, "asymmetry": 0.4, "isotope": "105Pd", "quadrupole_coupling_size_MHz": 127, "highest_NQR_line_MHz": 36.9}, "Pd2": {"Vzz_1e21_V_per_m2": -10.6, "asymmetry": 0.36, "isotope": "105Pd", "quadrupole_coupling_size_MHz": 169, "highest_NQR_line_MHz": 49.4}, "Ga": {"Vzz_1e21_V_per_m2": -13.0, "asymmetry": 0.04, "Vzz_axis": "at 38° to its shortest bond (to Pd)", "isotope": "69Ga", "quadrupole_coupling_size_MHz": 53.5, "highest_NQR_line_MHz": 26.8}, "Sn": {"Vzz_1e21_V_per_m2": -21.8, "asymmetry": 0.06}}}, "structure": {"cell": {"a": 12.252, "b": 5.607, "c": 8.577, "beta": 132.32}, "sites": [["Sr", "4i", 0.2531, 0, 0.7141], ["Pd", "4i", 0.2468, 0, 0.1009], ["Pd", "8j", 0.0131, 0.2463, 0.7691], ["Ga", "2a", 0, 0, 0], ["Sn", "2d", 0, 0.5, 0.5]], "relaxed_in": "r²SCAN", "starting_structure": "a calculated one from the Alexandria database"}, "ground_state": {"method": "r²SCAN", "program": "our DFT code", "energy_above_hull_meV_per_atom": 79, "magnetic_order": "none"}, "notes_on_the_results": {"notes": ["By Löwdin's projections, Ga's p orbital along the axis of Vzz holds 0.94 electrons, and the two across it 0.67 each on average. These counts move charge from anions to cations, so they compare only between sites with like neighbours, and to about 0.03 electron. In our tests such counts followed large changes of a gradient, but not always those of about 10%.", "The gradient at Pd1 and Pd2 is what is left of large parts that cancel. In our repeats of gradients over 0.3 × 10²¹ V/m² that passed our other checks, our DFT code's and VASP's sizes differed by over a quarter at 3 of 36 sites of Pd and 12 of 55 of Pt.", "At Sr, Pd1, Pd2 and Sn, a coarser mesh of k-points may change the gradient by up to a quarter, or by 0.04 × 10²¹ V/m² where it is small.", "Where the asymmetry is near 1, Vzz's sign and axis say little."]}, "run_times": {"this_property": ["Our DFT code, r²SCAN single point with electric field gradients, 2 runs (10 atoms): 15 s (900 k-points) and 28 s (2,025 k-points) on 16 vCPUs (AMD EPYC).", "Our DFT code, r²SCAN single point (10 atoms, 384 k-points): 17 s on 16 vCPUs (Intel Xeon).", "Together these used 16 vCPU-minutes."]}}